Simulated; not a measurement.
{"title": "H₂O replacing H on (*Ge)₂(*GeH)GeH, with a second H₂O as the proton's relay, on Ge(100)-(2×1), with one H on each dimer atom", "sort": "exchange of an end group", "process": "chemical etching, by neutral molecules or atoms in a vacuum, with no ions, light or solvent", "equation": "(*Ge)₂(*GeH)GeH + H₂O(g) + H₂O(g) → (*Ge)₂(*GeH)Ge(OH) + H₂(g) + H₂O(g)", "notation": "A star marks an atom that is bound to the rest of the solid, a dot a dangling bond, and (g) one molecule or atom in the gas.", "surface": "Ge(100)-(2×1), with one H on each dimer atom.", "molecules": ["H₂O, water"], "series": [{"series": "A molecule breaks one of a surface atom's bonds (the proton's relay: H₂O; the surface: Ge(100)-(2×1), with one H on each dimer atom; the site: 1; the bond: to H; the atom's end groups: H; the atom's bonds to the solid: 3)", "what_changes": "the etchant", "here": "H₂O"}, {"series": "A molecule breaks one of a surface atom's bonds (the etchant: H₂O; the surface: Ge(100)-(2×1), with one H on each dimer atom; the site: 1; the bond: to H; the atom's end groups: H; the atom's bonds to the solid: 3)", "what_changes": "the proton's relay", "here": "H₂O"}, {"series": "A molecule breaks one of a surface atom's bonds (the etchant: H₂O; the proton's relay: H₂O; the atom's end groups: H; the atom's bonds to the solid: 3; the kind of bond: an end group's)", "what_changes": "the surface and its site", "here": "Ge(100)-(2×1), with one H on each dimer atom; site 1; (*Ge)₂(*GeH)GeH; bond to H"}], "method": {"slab": "The slab was cut from the bulk crystal, with 7 atomic layers and an H-capped back. The lowest 2 layers and their H are held. For this record DFT relaxed all but the 32 held atoms of the slab's 80 (Ge₅₆H₂₄), in a periodic cell of 11.31 by 11.31 Å at 90° (1.28 nm²) that is 25 Å high. The cell's sides and the held atoms' places were set beforehand, with our DFT code, another plane-wave PAW code.", "dft": "Plane-wave PAW DFT in VASP 6.6.1, with a cutoff of 500 eV, a 2×2 mesh of k-points shifted from Γ by 0.5 and 0.5 of a step, Gaussian smearing of 0.01 eV and a dipole correction. Each gas is one molecule in a box, at the same cutoff. The PAW datasets are VASP's Ge_GW, Ge_d, H_GW and O_GW_new, whose projectors are applied in real space on slabs. Of an element's two, the one with the d shell as valence is for its atoms in the bonds that the search named, those that leave, those bound to N, O or F before the step, and a gas's. Structures were converged on r²SCAN+rVV10's own forces, to 0.03 eV/Å unless a doubt says otherwise, by our optimiser, in which a learned potential only chooses the next point. Each energy is then a single point from a fresh start, with its total moment held at a whole number. Where a closed shell on a slab had orbitals that polarise easily, or a narrow gap, a start with opposed moments was tried too, and a triplet if that won, if the gap was narrow or, in r²SCAN+rVV10, if one atom had filled and empty levels close together. A molecule with a small gap was tried at other total moments. Other methods began from r²SCAN+rVV10's moments, and on a slab kept an open shell's total. The lowest state is given, and that search can miss a lower one. The values in HSE06-D3(BJ), rev-vdW-DF2 and RPBE are such single points on r²SCAN+rVV10's structures, and not those methods' own minima or saddles. RPBE has no dispersion term, so can put a state that dispersion binds, as it does a large adsorbed molecule, far too high. Short launches in RPBE start each run, seed its spins, and print the charges of r²SCAN+rVV10's orbitals, which they then hold still. Their energies and forces, of which VASP can warn, aren't used. HSE06's exact exchange is on VASP's coarser grid (PRECFOCK = Fast), which by an estimate puts about 1% of such cases off by 0.02 to 0.05 eV, or over 10% of a small value.", "search": "Paths were searched with the potential PET-MAD (PET-MAD-S 1.6, learned from r²SCAN without spin), with D3(BJ) added. From 1 choice of reacting atoms it relaxed 179 poses with the bonds half made, tried to climb from 26 of them to saddles, and drove the bonds from 16 other starts, and found 42 paths, repeats included. 6 of the lowest paths were then tried in DFT. The record gives one that runs downhill from the gas if there is one, and otherwise the lowest, preferring those without side reactions. Each saddle has a negative curvature in DFT, and was followed down on both sides. A lower path, or another reaction altogether, may exist. Any barrier between the gas and the path's start wasn't searched for in DFT. Beside those counts, a second search from 40 new starts, with another learned potential, offered DFT two further paths. The path that is given came from it. The lowest product was also sought by a second search, from new starts.", "clusters": "A value “on a cluster” is the slab's in HSE06-D3(BJ), plus the named method's less HSE06-D3(BJ)'s on H14Ge4O2, which is cut from each structure around the reacting atoms, with H on its 8 cut bonds. A gas is its own cluster. Those runs are PySCF's, all-electron and scalar-relativistic (X2C), with density fitting and no counterpoise correction. The functionals are in x2c-TZVPPall with added diffuse functions, and the VV10 and rVV10 terms are evaluated on densities that were converged without them. CCSD(T) is on restricted Hartree–Fock orbitals in x2c-TZVPPall, with a frozen core, and without the empty natural orbitals that MP2 and HSE06 hardly fill. MP2 adds those orbitals and the step to x2c-QZVPPall with diffuse functions, without extrapolating. Whatever the cluster leaves out, such as most of a molecule's binding by dispersion, stays the hybrid's. As a test of the cut, the change from r²SCAN+rVV10 to HSE06-D3(BJ) in the barrier differs by 0.02 eV between cluster and slab, or 1% of that value. In six steps of deposition, ωB97M-V's values on a cluster lay a mean 0.07 eV (6%) from its values on the whole slab in our DFT code, mostly binding more, and 0.19 eV (25%) for one adsorption.", "zero_point_terms": "They are harmonic, from the vibrations of 12 atoms at and around the reacting bonds, with all the others held. DFT's are from central differences of 0.03 Å, which soften the turning of an X–H, so that a free H₂'s or HF's reads up to about 200i cm⁻¹. "}, "known_errors": ["Where 17 saddles from the same search were set against experiments, mostly for small molecules on silicon and metals, r²SCAN+rVV10's energy from the gas was off by 0.38 eV on average (70% of their mean size), and too low in 16. Against seven measured activation energies of eliminations from silanes, halodisilanes and germanes in the gas, r²SCAN+rVV10 with zero-point terms was off by 0.18 eV on average (8%), and missed our mark on the changes between like reactions (0.28 eV off, or about 100% of their mean size). On those molecules ωB97M-V (7%) and CCSD(T) (5%) met our marks. The highest step of one atom's removal didn't predict the measured activation energies of eight whole etches of Si and SiO₂, and missed our mark. Three of those, all by halogens or their atoms, had a stage for which no path to a stable product was found, and the other five were off by 0.8 eV on average (about 80%). These checks, and any counts of repeated searches, are from calculations in our DFT code, another code. The quickest 26 of 28 steps that were searched afresh in both codes had the same sort of outcome, though in one a search found only a part of the path. Their r²SCAN+rVV10 barriers and other energies differed by a mean 0.018 eV (under 2%), and by at most 0.05 eV but for two reaction energies (0.13 and 0.28 eV), whose searches probably found different products. The other 2 weren't compared.", "In a random 44 steps with a whole barrier, a harder search from another seed moved that by a mean 0.04 eV (3%), and lowered no highest saddle by over 0.05 eV, but in two it found only a barrier 0.3 or 0.5 eV (5 or 48%) higher. Of eight with a partial or stray path, it lowered one by 1.05 eV (75% of those barriers' mean). Of 11 with no barrier, it gave a saddle in one. ", "Energies are electronic ones, extrapolated to no smearing, with no zero-point, thermal or entropy terms and no spin–orbit coupling. They hold for this slab and coverage, and the slab's size wasn't varied for this case."], "reacting_bonds": {"mechanism_searched": "The reacting Ge atom gains OH, and the H atom from which it parts gains H. The proton goes by way of a second H₂O, which takes it and gives up one of its own.", "site_and_mechanism": "by a relay", "bonds_to_form": ["Ge49–O81", "O84–H82", "H73–H85"], "bonds_to_break": ["O81–H82", "O84–H85", "Ge49–H73"]}, "outcome": "One saddle was found on the path.", "values": [{"quantity": "barrier", "definition": "The energy of the saddle less that of the adsorbed complex. The path itself starts 0.10 eV above the latter, and no barrier between those two was calculated.", "eV": {"r²SCAN+rVV10": 1.64, "CCSD(T) on a cluster": 2.16, "HSE06-D3(BJ)": 1.78, "rev-vdW-DF2": 1.51, "RPBE": 1.6, "ωB97M-V on a cluster": 2.06}, "agreement": "The slab's 3 methods with dispersion span 0.27 eV, or 16% of r²SCAN+rVV10's value.", "zero_point_term_to_add_eV": {"r²SCAN+rVV10": -0.11}}, {"quantity": "saddle's energy from the gas", "definition": "The energy of the saddle less that of the reactants apart. It's negative where the saddle lies below the gas's level.", "eV": {"r²SCAN+rVV10": 0.96, "CCSD(T) on a cluster": 1.58, "HSE06-D3(BJ)": 1.18, "rev-vdW-DF2": 0.92, "RPBE": 1.69, "ωB97M-V on a cluster": 1.43}, "agreement": "The slab's 3 methods with dispersion agree on the sign, and span 0.26 eV, or 27% of r²SCAN+rVV10's value. RPBE, without dispersion, has the same sign as r²SCAN+rVV10.", "zero_point_term_to_add_eV": {"r²SCAN+rVV10": 0.01}}, {"quantity": "reverse barrier", "definition": "The energy of the saddle less that of the path's end.", "eV": {"r²SCAN+rVV10": 1.54, "CCSD(T) on a cluster": 2.02, "HSE06-D3(BJ)": 1.62, "rev-vdW-DF2": 1.5, "RPBE": 1.6, "ωB97M-V on a cluster": 1.91}, "agreement": "The slab's 3 methods with dispersion span 0.12 eV, or 8% of r²SCAN+rVV10's value.", "zero_point_term_to_add_eV": {"r²SCAN+rVV10": 0.05}}, {"quantity": "largest rise", "definition": "Each method's own largest rise from one state to a later one, between the reactants and the products, among the states that it calculated. In r²SCAN+rVV10 it's from the adsorbed complex to the saddle.", "eV": {"r²SCAN+rVV10": 1.64, "CCSD(T) on a cluster": 2.16, "HSE06-D3(BJ)": 1.78, "rev-vdW-DF2": 1.51, "RPBE": 1.69, "ωB97M-V on a cluster": 2.06}, "agreement": "The slab's 3 methods with dispersion span 0.27 eV, or 16% of r²SCAN+rVV10's value.", "zero_point_term_to_add_eV": {"r²SCAN+rVV10": -0.11}}, {"quantity": "adsorption energy", "definition": "The energy of the adsorbed complex less that of the reactants apart. It's negative where the gas binds, before it reacts. Only places near the reacting sites were searched.", "eV": {"r²SCAN+rVV10": -0.68, "CCSD(T) on a cluster": -0.59, "HSE06-D3(BJ)": -0.6, "rev-vdW-DF2": -0.59, "RPBE": 0.09, "ωB97M-V on a cluster": -0.62}, "agreement": "The slab's 3 methods with dispersion agree on the sign, and span 0.09 eV, or 13% of r²SCAN+rVV10's value. RPBE, without dispersion, has the opposite sign to r²SCAN+rVV10.", "zero_point_term_to_add_eV": {"r²SCAN+rVV10": 0.12}}, {"quantity": "reaction energy", "definition": "The energy of the products apart less that of the reactants apart. It's negative where the step releases energy. The surface after was relaxed from this path's end, and may not be in its lowest form.", "eV": {"r²SCAN+rVV10": -0.01, "CCSD(T) on a cluster": 0.09, "HSE06-D3(BJ)": 0.12, "rev-vdW-DF2": -0.04, "RPBE": 0.1, "ωB97M-V on a cluster": 0.08}, "agreement": "The slab's 3 methods with dispersion disagree on the sign, and span 0.16 eV.", "zero_point_term_to_add_eV": {"r²SCAN+rVV10": -0.15}}, {"quantity": "reaction energy before anything leaves", "definition": "The energy of the path's end less that of the reactants apart.", "eV": {"r²SCAN+rVV10": -0.58, "CCSD(T) on a cluster": -0.44, "HSE06-D3(BJ)": -0.44, "rev-vdW-DF2": -0.59, "RPBE": 0.08, "ωB97M-V on a cluster": -0.47}, "agreement": "The slab's 3 methods with dispersion agree on the sign, and span 0.15 eV, or 26% of r²SCAN+rVV10's value. RPBE, without dispersion, has the opposite sign to r²SCAN+rVV10.", "zero_point_term_to_add_eV": {"r²SCAN+rVV10": -0.03}}, {"quantity": "desorption energy of what leaves", "definition": "The energy of the products apart less that of the path's end. It includes the surface's relaxation afterwards, and no barrier to it was searched for.", "eV": {"r²SCAN+rVV10": 0.57, "CCSD(T) on a cluster": 0.53, "HSE06-D3(BJ)": 0.56, "rev-vdW-DF2": 0.55, "RPBE": 0.02, "ωB97M-V on a cluster": 0.55}, "agreement": "The slab's 3 methods with dispersion agree on the sign, and span 0.02 eV, or 4% of r²SCAN+rVV10's value.", "zero_point_term_to_add_eV": {"r²SCAN+rVV10": -0.12}}], "rate_constants": {"about": "log₁₀ of rates in s⁻¹ over one saddle at one site, by harmonic transition-state theory. Each takes its method's energies, and r²SCAN+rVV10's quantum vibrations of the atoms that the zero-point terms cover, with those under 50 cm⁻¹ raised to that. The spread is that of the methods with dispersion. It isn't the whole error, since tunnelling, other paths, anharmonic motion and the other atoms' entropy are left out. None is given where a barrier is too low for the theory, or from a molecule that the method binds by under 3kT. They haven't been checked against measurements, and aren't rates of growth or etching.", "tables": [{"of": "From the adsorbed complex over the saddle. The molecule can desorb instead, so this doesn't rank gases by how readily they react.", "rates": [{"celsius": 25, "log10_per_second": {"r²SCAN+rVV10": -14.8, "CCSD(T) on a cluster": -23.6, "HSE06-D3(BJ)": -17.1, "rev-vdW-DF2": -12.6, "RPBE": null, "ωB97M-V on a cluster": -21.8}, "spread_in_decades": 11.0}, {"celsius": 250, "log10_per_second": {"r²SCAN+rVV10": -4.2, "CCSD(T) on a cluster": -9.3, "HSE06-D3(BJ)": -5.6, "rev-vdW-DF2": -3.0, "RPBE": null, "ωB97M-V on a cluster": -8.2}, "spread_in_decades": 6.3}, {"celsius": 600, "log10_per_second": {"r²SCAN+rVV10": 1.3, "CCSD(T) on a cluster": -1.7, "HSE06-D3(BJ)": 0.5, "rev-vdW-DF2": 2.0, "RPBE": null, "ωB97M-V on a cluster": -1.1}, "spread_in_decades": 3.7}]}, {"of": "Backwards from the path's end over the saddle. The molecule can desorb instead, so this doesn't rank gases by how readily they react.", "rates": [{"celsius": 25, "log10_per_second": {"r²SCAN+rVV10": -16.6, "CCSD(T) on a cluster": -24.7, "HSE06-D3(BJ)": -17.8, "rev-vdW-DF2": -15.9, "RPBE": null, "ωB97M-V on a cluster": -22.7}, "spread_in_decades": 8.8}, {"celsius": 250, "log10_per_second": {"r²SCAN+rVV10": -5.9, "CCSD(T) on a cluster": -10.5, "HSE06-D3(BJ)": -6.6, "rev-vdW-DF2": -5.6, "RPBE": null, "ωB97M-V on a cluster": -9.4}, "spread_in_decades": 4.9}, {"celsius": 600, "log10_per_second": {"r²SCAN+rVV10": -0.5, "CCSD(T) on a cluster": -3.2, "HSE06-D3(BJ)": -0.9, "rev-vdW-DF2": -0.3, "RPBE": null, "ωB97M-V on a cluster": -2.6}, "spread_in_decades": 2.9}]}]}, "notes": ["A separate search over sites and conformers found no product of this equation alone that lies more than 0.05 eV below this path's."], "states": {"about": "All of these are r²SCAN+rVV10's, unless a key names another method. An atom's number is its place in the cell, and a bonded neighbour is any atom within about 1.3 times the sum of the covalent radii, which at a saddle can be a mere contact. Energies count from the surface before the step, with any arriving gas far away. An imaginary wavenumber is from DFT's curvature along a direction that the optimiser's model gave, so its size is roughly a lower limit. Stiff vibrations are the harmonic ones above 1300 cm⁻¹, of the atoms around the reacting bonds alone. A slab's gap and edges are those of the whole thin slab at its k-points, surface states and underside included, so they aren't the material's own. Those points omit Γ, so they can overstate even the slab's gap, and serve only to compare states. Where a molecule has no bound empty level, its LUMO is a state of its box. The dipole is the whole cell's, and is positive where its positive end is on top. Bader's charges are left out where their basins were doubtful, and on a slab with covalent bonds between like atoms, where their signs can mislead. Hirshfeld's are on another scale, and are usually several times smaller. ", "in_order": [{"state": "the surface before the step", "is": "a minimum", "lengths_Å": {"Ge49–H73": 1.54}, "stiff_vibrations_per_cm": [2051, 2076], "bonded_neighbours_Å": {"Ge49": "H73 1.54, Ge42 2.45, Ge41 2.45, Ge52 2.50", "H73": "Ge49 1.54"}, "hirshfeld_charges_e": {"Ge49": 0.06, "H73": -0.06}, "gap_eV": {"r²SCAN+rVV10": 1.38, "HSE06-D3(BJ)": 1.74}, "band_edges_from_the_vacuum_eV": {"r²SCAN+rVV10": {"highest_filled": -4.92, "lowest_empty": -3.54}, "HSE06-D3(BJ)": {"highest_filled": -5.12, "lowest_empty": -3.38}}, "dipole_e_Å": -0.02}, {"state": "the first arriving gas", "is": "a molecule of H₂O", "lengths_Å": {"O81–H82": 0.96}, "stiff_vibrations_per_cm": [1629, 3778, 3882], "bonded_neighbours_Å": {"O81": "H82 0.96, H83 0.96", "H82": "O81 0.96"}, "hirshfeld_charges_e": {"O81": -0.31, "H82": 0.15}, "homo_lumo_gap_eV": {"r²SCAN+rVV10": 7.19, "HSE06-D3(BJ)": 7.95}}, {"state": "the second arriving gas", "is": "a molecule of H₂O", "lengths_Å": {"O84–H85": 0.96}, "stiff_vibrations_per_cm": [1629, 3778, 3882], "bonded_neighbours_Å": {"O84": "H85 0.96, H86 0.96", "H85": "O84 0.96"}, "hirshfeld_charges_e": {"O84": -0.31, "H85": 0.15}, "homo_lumo_gap_eV": {"r²SCAN+rVV10": 7.19, "HSE06-D3(BJ)": 7.95}}, {"state": "the adsorbed complex", "is": "a minimum off the path, the lowest that was found with the gas whole, which may lie at another site", "energy_eV": -0.68, "lengths_Å": {"O84–H82": 3.66, "O81–H82": 0.96, "O84–H85": 0.97, "O84–Ge42": 3.29, "O84–Ge49": 3.36}, "stiff_vibrations_per_cm": [1616, 1634, 2069, 2076, 3628, 3725, 3816, 3822], "bonded_neighbours_Å": {"Ge42": "Ge49 2.44, Ge50 2.45, Ge37 2.45, Ge34 2.48", "Ge49": "H73 1.54, Ge42 2.44, Ge41 2.45, Ge52 2.49", "O81": "H83 0.96, H82 0.96", "H82": "O81 0.96", "O84": "H86 0.96, H85 0.97", "H85": "O84 0.97"}, "hirshfeld_charges_e": {"Ge42": 0.02, "Ge49": 0.07, "O81": -0.24, "H82": 0.14, "O84": -0.28, "H85": 0.11}, "gap_eV": {"r²SCAN+rVV10": 1.38, "HSE06-D3(BJ)": 1.74}, "dipole_e_Å": 0.09}, {"state": "the path's start", "is": "a minimum", "energy_eV": -0.58, "lengths_Å": {"Ge49–O81": 3.2, "O84–H82": 1.9, "H73–H85": 2.35, "O81–H82": 0.98, "O84–H85": 0.96, "Ge49–H73": 1.54}}, {"state": "the saddle", "is": "a saddle", "energy_eV": 0.96, "lengths_Å": {"Ge49–O81": 1.94, "O84–H82": 1.12, "H73–H85": 1.11, "O81–H82": 1.31, "O84–H85": 1.15, "Ge49–H73": 1.82}, "angles_deg": {"H82–O81–Ge49": 108, "H73–Ge49–O81": 79, "O81–H82–O84": 155, "H85–O84–H82": 87, "O84–H85–H73": 158, "Ge49–H73–H85": 117}, "imaginary_wavenumber_per_cm": 1139, "stiff_vibrations_per_cm": [1303, 1474, 1518, 1622, 1990, 1993, 3711, 3748], "bonded_neighbours_Å": {"Ge49": "H73 1.82, O81 1.94, Ge42 2.45, Ge41 2.46, Ge52 2.67", "H73": "Ge49 1.82", "O81": "H83 0.97, Ge49 1.94", "H82": "O84 1.12", "O84": "H86 0.97, H82 1.12, H85 1.15", "H85": "O84 1.15"}, "hirshfeld_charges_e": {"Ge49": 0.17, "H73": -0.11, "O81": -0.24, "H82": 0.11, "O84": -0.17, "H85": 0.07}, "gap_eV": {"r²SCAN+rVV10": 1.4, "HSE06-D3(BJ)": 1.76}, "dipole_e_Å": 0.11}, {"state": "the path's end", "is": "a minimum", "energy_eV": -0.58, "lengths_Å": {"Ge49–O81": 1.83, "O84–H82": 0.98, "H73–H85": 0.75, "O81–H82": 1.81, "O84–H85": 3.55, "Ge49–H73": 4.08}, "stiff_vibrations_per_cm": [1639, 2074, 3479, 3783, 3819, 4329], "bonded_neighbours_Å": {"Ge49": "O81 1.83, Ge42 2.44, Ge41 2.46, Ge52 2.51", "H73": "H85 0.75", "O81": "H83 0.96, Ge49 1.83", "H82": "O84 0.98", "O84": "H86 0.96, H82 0.98", "H85": "H73 0.75"}, "hirshfeld_charges_e": {"Ge49": 0.17, "H73": -0.01, "O81": -0.28, "H82": 0.1, "O84": -0.28, "H85": 0.0}, "gap_eV": {"r²SCAN+rVV10": 1.39, "HSE06-D3(BJ)": 1.75}, "dipole_e_Å": 0.07}, {"state": "the surface after the step", "is": "a minimum", "lengths_Å": {"Ge49–O81": 1.8}, "stiff_vibrations_per_cm": [2074, 3787], "bonded_neighbours_Å": {"Ge49": "O81 1.80, Ge42 2.45, Ge41 2.46, Ge52 2.52", "O81": "H83 0.96, Ge49 1.80"}, "hirshfeld_charges_e": {"Ge49": 0.17, "O81": -0.32}, "gap_eV": {"r²SCAN+rVV10": 1.39, "HSE06-D3(BJ)": 1.75}, "band_edges_from_the_vacuum_eV": {"r²SCAN+rVV10": {"highest_filled": -4.94, "lowest_empty": -3.55}, "HSE06-D3(BJ)": {"highest_filled": -5.13, "lowest_empty": -3.38}}, "dipole_e_Å": -0.04}, {"state": "the first leaving gas", "is": "a molecule of H₂", "lengths_Å": {"H73–H85": 0.74}, "stiff_vibrations_per_cm": [4375], "bonded_neighbours_Å": {"H73": "H85 0.74", "H85": "H73 0.74"}, "hirshfeld_charges_e": {"H73": 0.0, "H85": 0.0}, "homo_lumo_gap_eV": {"r²SCAN+rVV10": 10.87, "HSE06-D3(BJ)": 11.46}}, {"state": "the second leaving gas", "is": "a molecule of H₂O", "lengths_Å": {"O84–H82": 0.96}, "stiff_vibrations_per_cm": [1629, 3780, 3883], "bonded_neighbours_Å": {"H82": "O84 0.96", "O84": "H86 0.96, H82 0.96"}, "hirshfeld_charges_e": {"H82": 0.15, "O84": -0.31}, "homo_lumo_gap_eV": {"r²SCAN+rVV10": 7.2, "HSE06-D3(BJ)": 7.95}}]}, "structures": {"about": "Positions in Å of the reacting groups and the atoms that hold them, with the vacuum along +z. The minima and saddles are r²SCAN+rVV10's. The slab is periodic in its plane, so two bonded atoms may be printed a cell apart.", "the path's start": "Ge41 4.33 4.16 14.00; Ge42 7.15 6.99 14.06; Ge49 6.18 5.11 15.29; Ge52 7.95 3.36 15.32; H73 5.70 5.44 16.71; O81 8.23 5.81 17.64; H82 7.61 6.53 17.86; H83 9.00 5.96 18.20; O84 6.29 7.87 18.06; H85 5.45 7.55 17.70; H86 6.47 8.68 17.57", "the saddle": "Ge41 4.29 4.13 14.03; Ge42 7.18 7.01 13.97; Ge49 6.01 5.33 15.32; Ge52 7.88 3.42 15.30; H73 4.78 6.58 15.78; O81 6.25 5.40 17.25; H82 6.04 6.63 17.63; H83 7.05 4.92 17.51; O84 5.55 7.64 17.57; H85 5.04 7.27 16.61; H86 6.21 8.30 17.31", "the path's end": "Ge41 4.30 4.15 14.02; Ge42 7.16 7.02 14.02; Ge49 6.21 5.12 15.22; Ge52 7.98 3.34 15.28; H73 2.63 5.36 17.17; O81 5.84 5.70 16.92; H82 5.62 7.49 16.83; H83 5.17 5.15 17.34; O84 5.53 8.43 16.58; H85 2.98 6.02 17.08; H86 6.22 8.88 17.08"}, "run_times": ["search for the step's paths with the learned potential PET-MAD and D3(BJ) (86 atoms): 2,113 s on 16 vCPUs (AMD EPYC).", "starts for a second search with the learned potential PET-MAD and D3(BJ) (86 atoms): 332 s on 8 vCPUs (AMD EPYC).", "searches for saddles and their ends with a learned potential, and not DFT (86 atoms): 49 s on one shared H100.", "single points on a second search's paths with the learned potential PET-MAD and D3(BJ) (86 atoms): 41 s on 4 vCPUs (AMD EPYC).", "search for the lowest product with the learned potential PET-MAD and D3(BJ), 2 runs (83 to 86 atoms): 120 to 135 s each on 16 vCPUs (AMD EPYC, Intel Xeon).", "first guesses at the step's saddles with the learned potential PET-MAD and D3(BJ) (83 atoms): 176 s on 16 vCPUs (AMD EPYC).", "relaxations with a learned potential, and not DFT (81 atoms): 16 s on one shared H100.", "checks of the proposed structures with the learned potential PET-MAD and D3(BJ) (83 atoms): 27 s on 8 vCPUs (AMD EPYC).", "single points of a molecule or a capped cluster in HSE06-D3(BJ), ωB97M-V, r²SCAN+rVV10, in a triple-zeta basis, in PySCF, 8 runs (2 to 20 atoms): 5 to 185 s each on 8 vCPUs (AMD EPYC).", "CCSD(T) of a molecule or a capped cluster in a triple-zeta basis, with MP2 in a quadruple-zeta one, in PySCF, 5 runs (14 to 20 atoms): 380 to 1,886 s each on 16 vCPUs (AMD EPYC, Intel Xeon).", "CCSD(T) of a molecule or a capped cluster in a triple-zeta basis, with MP2 in a quadruple-zeta one, in PySCF, 3 runs (2 to 3 atoms): 4 to 7 s each on 8 vCPUs (AMD EPYC)."]}